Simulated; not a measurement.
{"subject": "A step of wet etching: the Si–N bond of Si(NHSiH₃)₃–NH₂, attacked in water by water, with 3 further water molecules", "context": "The cluster is a free molecule that stands for one site of silicon nitride, with no lattice to hold it. The etchant is met in rinses and every aqueous bath. Clusters and etchants are crossed systematically, so this needn't be a workable etch, and one step's rate isn't a film's etch rate.", "cluster_smiles": "[SiH3]N[Si:1](N[SiH3])(N[SiH3])[NH2:2]", "etchant_smiles": "[OH2:3]", "numbered_atoms": "1 is the centre, 2 leaves it, and 3 or an atom like it attacks. Protons on N, O, S and halogens are free to move, so the names are of the starting forms.", "total_charge": 0, "method": {"search": "A learned potential (OrbMol-v2), with a correction for the solvent that we fitted to DFT, searched at random for the complexes, intermediates and saddles, with protons passing directly or by way of the other molecules. It kept only paths on which the named etchant breaks the named bond, though a water may bind the centre too, and which leave the cluster's other bonds whole. So an attack by another of the molecules, on another bond or on a capping group may be faster. Most of that search ran on a quicker network that we taught to copy the potential, which then refined the lowest. All structures are closed shells, so no path by way of radicals, or of the solid's own electrons and holes, was searched.", "structures_and_vibrations": "B3LYP-D4 in PySCF, in a C-PCM continuum of water with SMD's radii (but at least 2 Å for metals), then converged the lowest candidates, followed each saddle downhill to both its ends by relaxations in short steps, and gave the vibrations, by differences of its forces. Its basis is def2-SVP on H to F, and def2-TZVP on heavier atoms without the main groups' f functions, with diffuse functions on N, chalcogens and halogens. Every structure, vibration and energy here is from DFT or beyond. ", "energies": "Final energies are single points by PySCF, in the def2-TZVPD basis with density fitting, in SMD's continuum of water at 25 °C, with SMD18's radii for Br and I and at least 2 Å for each metal. Elements past Kr have def2's scalar-relativistic core potentials, and there is no other relativity, no spin–orbit coupling and no counterpoise correction. The second continuum is C-PCM, with 1.2 times the van der Waals radii (1.32 Å for H, and at least 2.4 Å for metals) and no surface tensions. The values in a vacuum are on the same structures. There most ions with two or more negative charges don't bind their last electrons, which only the basis holds in. CCSD(T) is a composite estimate of its basis limit in a vacuum, with ωB97M-V's solvation energy added: Hartree–Fock in quadruple zeta, MP2's correlation extrapolated from triple and quadruple zeta (both by PySCF), and Psi4's DLPNO-CCSD(T) less its local MP2 in triple zeta, with its normal cut-offs, but for a tight one on pairs and looser ones on triples. The bases are jun-cc-pV(n+d)Z for H, B to F and Al to Cl, cc-pwCVnZ for the d block, and aug-cc-pwCVnZ less its highest diffuse shell for the heavier p block, with core potentials from Cu on. The d block's outer cores and the heavier p block's d shells are correlated, and other cores are frozen. On 14 small reactions of ours, the local approximation was 0.014 eV (0.6% of their mean size) from canonical CCSD(T) on average, and at most 0.04 eV (3%), and bound every complex a little too weakly.", "charges_and_bond_orders": "Charges, Wiberg's bond orders (both in intrinsic atomic orbitals) and frontier levels are ωB97M-V's in SMD. Atoms are numbered by their lines in that point's own structure, and angles are in degrees.", "free_energies": "A free energy adds to each method's energy the zero-point and thermal terms of a rigid rotor and harmonic oscillator, with Grimme's free-rotor entropy for soft modes, at 1 mol/L. Each state is the lowest arrangement that was found for it, with no symmetry number or entropy of conformers, so values are for one bond. Changes of conformer and of hydrogen bonds, the moves of protons away from an intermediate's centre or within the reactants' and products' complexes, and a metal's uptake of water are all taken to be fast.", "barriers_and_rates": "The barrier is the largest rise in free energy along the path, from the separate reactants, their complex, or any intermediate that is reached before that rise's top. B3LYP-D4, with estimated thermal terms, judges which minima off the path are so reached. But where such a minimum seemed deep enough to raise the barrier, and its way in lay within about 30 kJ/mol of that top, ωB97M-V at 25 °C settles it for all methods. Every method's barrier is along the path that is lowest by ωB97M-V, which needn't be its own lowest. Rates are Eyring's, with no tunnelling or recrossing. The continuum is that of pure water at 25 °C at every temperature, which is a rough stand-in for a hot or concentrated bath, and its own entropy is counted in the energy. Bringing molecules together costs a gas's entropy here, so a barrier from the separate reactants probably grows too fast with temperature, by roughly 15 kJ/mol in 100 K, and these rates give no reliable activation energy."}, "known_errors": "These calculations missed their check against measurements, in every method. On 31 measured rates of molecules in water, ωB97M-V's barriers are 13 kJ/mol (17%) off on average, which is over a hundredfold in rate. It orders 49 of 53 clearly different pairs of molecules' rates rightly, but its differences are about as far off as the measured ones are large. Against 19 etch rates of Si, Ge and their compounds, each taken as one site's barrier, it's 27 kJ/mol (30%) off, and orders only 16 of 21 clear pairs rightly, so it doesn't predict selectivities. Its 22 activation energies are 30 kJ/mol (51%) too low on average. No molecule tested an oxidation, fluoride's attack on Si, or any bond of Si or Ge but Si–O, and nothing tested HfO₂, ZrO₂, a low-k film or any III–V compound but AlN. For Si–N bonds, ωB97M-V's barriers are 38 kJ/mol (40%) too low on average against six etch rates of silicon nitride, and they wrongly make it faster than silica in dilute HF. In our own tests, three new searches in place of the one, with an earlier and less thorough way of following them up, moved 102 barriers by 4 kJ/mol (6%) on average, 13 of them by over 10, and by at most 26. Converging and vibrating the structures again in a triple-zeta basis on every atom moved 21 smaller cases' barriers by 1.2 kJ/mol (1.4%) on average, and by at most 4. The forces leave out the grid's response. Adding it, on a finer grid, moved 34 structures' free energies by 0.3 kJ/mol on average (0.4% of a typical barrier), and by at most 3.", "separate_reactants": {"about": "The zero of every level is the cluster alone at 1 mol/L, and the etchant together with its waters at 13.8 mol/L, which is pure water's 55.3 shared among such clusters, each in the continuum.", "cluster": {"centre": "Si2", "centre's_charge": 1.76, "centre's_neighbours": [{"atoms": "Si2–N1", "group": "NH₂, which leaves", "length_ang": 1.716, "bond_order": 0.82, "charge": -1.05, "hydrogen_bonds_accepted": 0}, {"atoms": "Si2–N3", "group": "NH(Si)", "length_ang": 1.729, "bond_order": 0.73, "charge": -1.2, "hydrogen_bonds_accepted": 0, "angle_from_the_leaving_atom": 116}, {"atoms": "Si2–N5", "group": "NH(Si)", "length_ang": 1.72, "bond_order": 0.76, "charge": -1.19, "hydrogen_bonds_accepted": 0, "angle_from_the_leaving_atom": 109}, {"atoms": "Si2–N7", "group": "NH(Si)", "length_ang": 1.724, "bond_order": 0.75, "charge": -1.2, "hydrogen_bonds_accepted": 0, "angle_from_the_leaving_atom": 110}], "highest_filled_eV": -9.426, "lowest_empty_eV": 0.859}, "etchant_with_its_waters": {"molecules": "4 H₂O", "highest_filled_eV": -11.552}}, "mechanism": "associative: the centre takes a new group, and the bond breaks afterwards", "lowest_path_found": [{"point": "the reactants' complex", "molecules": "Si₄H₁₄N₄ + 4 H₂O", "free_energy_at_25_C_kJ_per_mol": {"ωB97M-V": 17.7, "PBE0-D3(BJ)": 12.5, "r²SCAN-D4": 13.1, "LC-ωPBE-D3(BJ)": 19.1, "CCSD(T)": 20.3, "ωB97M-V in C-PCM": 21.1}, "energy_without_thermal_terms_by_ωB97M-V_kJ_per_mol": -34.5, "centre": "Si3", "centre's_charge": 1.75, "centre's_neighbours": [{"atoms": "Si3–N8", "group": "NH₂, which leaves", "length_ang": 1.744, "bond_order": 0.74, "charge": -1.0, "hydrogen_bonds_accepted": 1}, {"atoms": "Si3–N2", "group": "NH(Si)", "length_ang": 1.724, "bond_order": 0.76, "charge": -1.19, "hydrogen_bonds_accepted": 0, "angle_from_the_leaving_atom": 113}, {"atoms": "Si3–N4", "group": "NH(Si)", "length_ang": 1.713, "bond_order": 0.79, "charge": -1.19, "hydrogen_bonds_accepted": 0, "angle_from_the_leaving_atom": 108}, {"atoms": "Si3–N6", "group": "NH(Si)", "length_ang": 1.721, "bond_order": 0.77, "charge": -1.19, "hydrogen_bonds_accepted": 0, "angle_from_the_leaving_atom": 109}]}, {"point": "saddle 1", "what": "Between the two ends of its descents, Si3–O12 forms.", "unstable_mode_per_cm": "112i", "that_mode_mostly_changes": ["Si3–O12"], "free_energy_at_25_C_kJ_per_mol": {"ωB97M-V": 89.0, "PBE0-D3(BJ)": 80.9, "r²SCAN-D4": 76.0, "LC-ωPBE-D3(BJ)": 85.3, "CCSD(T)": 97.3, "ωB97M-V in C-PCM": 94.1}, "energy_without_thermal_terms_by_ωB97M-V_kJ_per_mol": 32.2, "centre": "Si3", "centre's_charge": 1.74, "centre's_neighbours": [{"atoms": "Si3–N8", "group": "NH₃, which leaves", "length_ang": 1.838, "bond_order": 0.56, "charge": -0.78, "hydrogen_bonds_accepted": 0}, {"atoms": "Si3–N2", "group": "NH(Si)", "length_ang": 1.705, "bond_order": 0.82, "charge": -1.17, "hydrogen_bonds_accepted": 0, "angle_from_the_leaving_atom": 110}, {"atoms": "Si3–N4", "group": "NH(Si)", "length_ang": 1.704, "bond_order": 0.82, "charge": -1.17, "hydrogen_bonds_accepted": 0, "angle_from_the_leaving_atom": 112}, {"atoms": "Si3–N6", "group": "NH(Si)", "length_ang": 1.741, "bond_order": 0.73, "charge": -1.18, "hydrogen_bonds_accepted": 0, "angle_from_the_leaving_atom": 102}, {"atoms": "Si3–O12", "group": "OH", "length_ang": 2.619, "bond_order": 0.14, "charge": -0.92, "hydrogen_bonds_accepted": 2, "angle_from_the_leaving_atom": 75}]}, {"point": "intermediate 1", "what": "an adduct", "molecules": "Si₄H₁₆N₄O + 3 H₂O", "free_energy_at_25_C_kJ_per_mol": {"ωB97M-V": 3.1, "PBE0-D3(BJ)": 5.2, "r²SCAN-D4": -1.9, "LC-ωPBE-D3(BJ)": 5.1, "CCSD(T)": 6.7, "ωB97M-V in C-PCM": 9.3}, "energy_without_thermal_terms_by_ωB97M-V_kJ_per_mol": -64.4, "centre": "Si3", "centre's_charge": 1.72, "centre's_neighbours": [{"atoms": "Si3–N8", "group": "NH₃, which leaves", "length_ang": 2.148, "bond_order": 0.34, "charge": -0.77, "hydrogen_bonds_accepted": 0}, {"atoms": "Si3–N2", "group": "NH(Si)", "length_ang": 1.745, "bond_order": 0.74, "charge": -1.17, "hydrogen_bonds_accepted": 0, "angle_from_the_leaving_atom": 85}, {"atoms": "Si3–N4", "group": "NH(Si)", "length_ang": 1.798, "bond_order": 0.62, "charge": -1.17, "hydrogen_bonds_accepted": 0, "angle_from_the_leaving_atom": 178}, {"atoms": "Si3–N6", "group": "NH(Si)", "length_ang": 1.742, "bond_order": 0.76, "charge": -1.17, "hydrogen_bonds_accepted": 0, "angle_from_the_leaving_atom": 85}, {"atoms": "Si3–O12", "group": "OH", "length_ang": 1.688, "bond_order": 0.67, "charge": -0.88, "hydrogen_bonds_accepted": 1, "angle_from_the_leaving_atom": 86}]}, {"point": "saddle 2", "what": "Between the two ends of its descents, Si3–N8 breaks.", "unstable_mode_per_cm": "106i", "that_mode_mostly_changes": ["Si3–N8"], "free_energy_at_25_C_kJ_per_mol": {"ωB97M-V": 1.7, "PBE0-D3(BJ)": 6.9, "r²SCAN-D4": -1.2, "LC-ωPBE-D3(BJ)": 7.4, "CCSD(T)": 6.7, "ωB97M-V in C-PCM": 3.6}, "energy_without_thermal_terms_by_ωB97M-V_kJ_per_mol": -57.4, "note": "By ωB97M-V, with the thermal terms, it lies under a neighbouring minimum, and so is no barrier from that side.", "centre": "Si3", "centre's_charge": 1.74, "centre's_neighbours": [{"atoms": "Si3–N8", "group": "NH₃, which leaves", "length_ang": 2.507, "bond_order": 0.19, "charge": -0.81, "hydrogen_bonds_accepted": 0}, {"atoms": "Si3–N2", "group": "NH(Si)", "length_ang": 1.726, "bond_order": 0.77, "charge": -1.17, "hydrogen_bonds_accepted": 0, "angle_from_the_leaving_atom": 81}, {"atoms": "Si3–N4", "group": "NH(Si)", "length_ang": 1.762, "bond_order": 0.67, "charge": -1.18, "hydrogen_bonds_accepted": 0, "angle_from_the_leaving_atom": 177}, {"atoms": "Si3–N6", "group": "NH(Si)", "length_ang": 1.729, "bond_order": 0.76, "charge": -1.18, "hydrogen_bonds_accepted": 0, "angle_from_the_leaving_atom": 80}, {"atoms": "Si3–O9", "group": "OH", "length_ang": 1.669, "bond_order": 0.69, "charge": -0.88, "hydrogen_bonds_accepted": 1, "angle_from_the_leaving_atom": 82}]}, {"point": "the products' complex", "molecules": "Si₄H₁₂N₃O⁻ + NH₄⁺ + 3 H₂O", "free_energy_at_25_C_kJ_per_mol": {"ωB97M-V": -32.3, "PBE0-D3(BJ)": -39.7, "r²SCAN-D4": -47.9, "LC-ωPBE-D3(BJ)": -35.0, "CCSD(T)": -28.9, "ωB97M-V in C-PCM": -25.7}, "energy_without_thermal_terms_by_ωB97M-V_kJ_per_mol": -79.9, "centre": "Si3", "centre's_charge": 1.76, "centre's_neighbours": [{"atoms": "Si3–N8", "group": "NH₄, which leaves", "length_ang": 3.947, "bond_order": 0, "charge": -0.63, "hydrogen_bonds_accepted": 0}, {"atoms": "Si3–N2", "group": "NH(Si)", "length_ang": 1.731, "bond_order": 0.74, "charge": -1.2, "hydrogen_bonds_accepted": 0}, {"atoms": "Si3–N4", "group": "NH(Si)", "length_ang": 1.731, "bond_order": 0.75, "charge": -1.19, "hydrogen_bonds_accepted": 0}, {"atoms": "Si3–N6", "group": "NH(Si)", "length_ang": 1.738, "bond_order": 0.71, "charge": -1.2, "hydrogen_bonds_accepted": 0}, {"atoms": "Si3–O12", "group": "O", "length_ang": 1.608, "bond_order": 0.86, "charge": -1.02, "hydrogen_bonds_accepted": 3}]}], "barrier": {"at_25_C_kJ_per_mol": {"ωB97M-V": 89.0, "PBE0-D3(BJ)": 80.9, "r²SCAN-D4": 76.0, "LC-ωPBE-D3(BJ)": 85.3, "CCSD(T)": 97.3, "ωB97M-V in C-PCM": 94.1}, "range_over_the_methods_kJ_per_mol": 21.3, "that_range_as_percent_of_ωB97M-V's_barrier": 24, "by_ωB97M-V_it_runs": "from the separate reactants to saddle 1", "its_parts_by_ωB97M-V_kJ_per_mol": {"energy_in_a_vacuum": 31.7, "the_continuum": 0.6, "zero_point_energy": 8.4, "thermal_enthalpy": -3.1, "minus_T_times_entropy": 51.5}, "the_same_rise_by_the_structures'_B3LYP-D4_kJ_per_mol": 85.2}, "rates": [{"celsius": 25, "barrier_by_ωB97M-V_kJ_per_mol": 89.0, "log10_of_the_rate_per_second_in_pure_water": {"ωB97M-V": -2.8, "PBE0-D3(BJ)": -1.4, "r²SCAN-D4": -0.5, "LC-ωPBE-D3(BJ)": -2.2, "CCSD(T)": -4.3, "ωB97M-V in C-PCM": -3.7}}, {"celsius": 80, "barrier_by_ωB97M-V_kJ_per_mol": 99.2, "log10_of_the_rate_per_second_in_pure_water": {"ωB97M-V": -1.8, "PBE0-D3(BJ)": -0.6, "r²SCAN-D4": 0.1, "LC-ωPBE-D3(BJ)": -1.3, "CCSD(T)": -3.0, "ωB97M-V in C-PCM": -2.6}}, {"celsius": 160, "barrier_by_ωB97M-V_kJ_per_mol": 114.2, "log10_of_the_rate_per_second_in_pure_water": {"ωB97M-V": -0.8, "PBE0-D3(BJ)": 0.2, "r²SCAN-D4": 0.8, "LC-ωPBE-D3(BJ)": -0.4, "CCSD(T)": -1.8, "ωB97M-V in C-PCM": -1.4}}], "net_reaction": {"about": "That bond's reaction with the neutral reagent, between separate molecules in the continuum with no explicit water, each at 1 mol/L but for water, which is pure. Against eight measured equilibria, ωB97M-V's net reactions are 28 kJ/mol (109%) too favourable for the four in which HF replaces a borate's OH, and 6 (47%) off on average for the rest.", "smiles": "N[Si](N[SiH3])(N[SiH3])N[SiH3] + O >> N + O[Si](N[SiH3])(N[SiH3])N[SiH3]", "free_energy_at_25_C_kJ_per_mol": {"ωB97M-V": -50.5, "PBE0-D3(BJ)": -47.7, "r²SCAN-D4": -52.7, "LC-ωPBE-D3(BJ)": -47.5, "CCSD(T)": -50.1, "ωB97M-V in C-PCM": -55.2}, "energy_without_thermal_terms_by_ωB97M-V_kJ_per_mol": -41.2}, "other_saddles_or_held_points": {"about": "These are the structures' own B3LYP-D4 energies, with no thermal terms, above the reactants' complex. None is on the paths above.", "list": [{"between": ["intermediate 1", "an adduct"], "is_a_saddle": true, "energy_kJ_per_mol": 67.0, "changing_bonds_ang": ["O–H 1.34", "O–H 1.12", "O–H 1.45", "O–H 1.06"]}, {"between": ["the reactants' complex", "an adduct"], "is_a_saddle": true, "energy_kJ_per_mol": 76.9, "changing_bonds_ang": ["Si–O 2.35"]}]}, "starts_in_the_search": 9244, "series": ["Si–NH₂, with NH₂ or NHSiH₃ on the centre, in which what changes is the number of NHSiH₃ groups on the centre", "Si(NHSiH₃)₃–NH₂ with each etchant"], "structures_ang": {"the separate cluster": ["N -1.683 1.967 0.838", "Si -0.598 0.756 0.290", "N 0.693 1.296 -0.725", "Si 1.184 0.576 -2.216", "N 0.126 0.011 1.661", "Si 1.791 -0.418 1.836", "N -1.451 -0.433 -0.621", "Si -1.485 -2.130 -0.303", "H -1.323 2.717 1.427", "H -2.371 2.342 0.186", "H 1.184 2.150 -0.459", "H 2.419 1.266 -2.667", "H 1.474 -0.873 -2.068", "H 0.166 0.707 -3.294", "H -0.473 -0.176 2.466", "H 2.691 0.764 1.925", "H 2.274 -1.250 0.705", "H 1.926 -1.196 3.094", "H -2.026 -0.116 -1.403", "H -2.265 -2.776 -1.390", "H -2.129 -2.464 0.996", "H -0.123 -2.722 -0.276"], "the reactants' complex": ["Si -0.728 -2.866 -2.302", "N 0.631 -1.996 -1.681", "Si 0.599 -0.657 -0.596", "N 0.652 0.791 -1.510", "Si 0.693 0.931 -3.227", "N -0.856 -0.761 0.318", "Si -1.355 -1.962 1.451", "N 1.965 -0.643 0.488", "O -0.796 1.490 3.337", "O 1.661 1.568 2.129", "O -2.061 2.049 0.970", "O 0.392 3.285 0.301", "H -0.266 -3.697 -3.441", "H -1.793 -1.943 -2.768", "H -1.348 -3.768 -1.293", "H 1.546 -2.327 -1.987", "H 0.644 1.676 -0.990", "H 1.894 0.290 -3.827", "H -0.491 0.324 -3.890", "H 0.723 2.379 -3.559", "H 1.827 0.755 1.562", "H -1.383 -1.444 2.847", "H -0.385 -3.082 1.385", "H -2.717 -2.479 1.156", "H 2.876 -0.534 0.037", "H 2.032 -1.434 1.133", "H -0.974 0.577 3.611", "H -2.867 2.569 1.108", "H 2.475 1.724 2.629", "H 0.123 1.473 2.972", "H -1.716 1.850 1.876", "H -1.400 0.107 0.340", "H 0.924 2.787 0.959", "H -0.522 2.966 0.462"], "saddle 1": ["Si 0.232 -2.479 -2.522", "N 0.887 -1.387 -1.349", "Si 0.038 -0.111 -0.602", "N 0.577 1.506 -0.644", "Si -0.396 2.907 -0.940", "N -1.472 -0.043 -1.467", "Si -3.112 -0.501 -1.193", "N -0.522 -0.613 1.075", "O -0.557 1.595 2.848", "O 2.097 1.791 2.461", "O 1.626 -2.316 2.116", "O 2.213 -0.190 0.853", "H -0.966 -3.206 -2.024", "H -0.158 -1.799 -3.784", "H 1.293 -3.472 -2.828", "H 1.826 -1.582 -1.006", "H 1.496 1.666 -0.236", "H -0.909 2.953 -2.333", "H -1.572 2.995 -0.034", "H 0.466 4.093 -0.711", "H -1.343 0.359 -2.401", "H -3.187 -1.221 0.103", "H -4.022 0.673 -1.128", "H -3.612 -1.395 -2.269", "H -1.439 -1.073 1.073", "H 0.141 -1.284 1.512", "H -0.598 0.208 1.725", "H -0.978 2.378 2.463", "H 2.617 1.574 3.247", "H 0.424 1.752 2.758", "H 1.699 -3.074 1.518", "H 1.999 -1.513 1.589", "H 3.011 -0.174 0.306", "H 2.200 0.983 1.821"], "intermediate 1": ["Si 2.494 1.551 0.789", "N 1.217 0.523 1.318", "Si 0.357 -0.611 0.308", "N 1.551 -0.582 -1.036", "Si 1.275 -0.195 -2.681", "N 0.433 -2.328 0.590", "Si 1.241 -3.463 -0.426", "N -1.122 -0.593 1.865", "O -1.005 2.721 -0.828", "O -2.964 2.548 1.080", "O -3.514 0.054 0.050", "O -0.857 -0.007 -0.697", "H 3.750 0.840 0.430", "H 2.815 2.452 1.932", "H 2.135 2.418 -0.366", "H 0.897 0.705 2.267", "H -0.141 3.120 -0.643", "H 0.252 -1.051 -3.342", "H 0.856 1.215 -2.913", "H 2.554 -0.394 -3.420", "H -0.076 -2.743 1.367", "H 2.720 -3.303 -0.466", "H 0.762 -3.477 -1.833", "H 0.965 -4.811 0.146", "H -1.931 -1.182 1.652", "H -0.748 -0.919 2.760", "H -2.201 2.714 0.472", "H 2.511 -0.843 -0.819", "H -2.574 2.493 1.966", "H -3.428 0.955 0.451", "H -4.092 0.174 -0.719", "H -1.803 -0.078 -0.433", "H -0.840 1.745 -0.845", "H -1.487 0.350 2.023"], "saddle 2": ["Si 0.359 2.674 2.589", "N -0.334 1.183 2.065", "Si 0.243 0.250 0.731", "N 1.759 1.077 0.380", "Si 2.166 1.966 -1.032", "N 0.840 -1.350 1.007", "Si 2.407 -1.911 0.553", "N -1.928 -0.942 1.122", "O -0.451 0.545 -0.757", "O 0.001 -1.350 -2.686", "O -3.114 0.344 -1.398", "O -2.497 -2.263 -2.005", "H 1.744 2.538 3.115", "H 0.394 3.719 1.533", "H -0.495 3.178 3.699", "H -1.167 0.884 2.564", "H 2.490 1.039 1.088", "H 1.247 3.105 -1.299", "H 2.190 1.138 -2.268", "H 3.532 2.523 -0.840", "H 0.212 -2.062 1.369", "H 2.447 -3.369 0.843", "H 2.702 -1.728 -0.894", "H 3.517 -1.270 1.308", "H -2.079 -1.650 0.401", "H -1.964 -1.423 2.024", "H -2.739 -0.322 1.089", "H -1.430 0.517 -0.879", "H 0.777 -1.884 -2.458", "H -0.038 -0.644 -1.995", "H -3.265 0.846 -2.213", "H -3.024 -0.597 -1.688", "H -1.577 -2.063 -2.309", "H -2.926 -2.699 -2.757"], "the products' complex": ["Si -0.994 -1.464 -3.006", "N 0.183 -0.241 -2.711", "Si 0.584 0.425 -1.164", "N 0.913 2.109 -1.389", "Si 2.029 3.040 -0.461", "N 2.052 -0.197 -0.471", "Si 2.225 -1.067 1.004", "N -1.560 -2.128 0.950", "O -1.290 -1.016 3.581", "O -0.781 1.280 2.183", "O -3.042 1.067 -0.609", "O -0.612 0.063 -0.153", "H -0.849 -2.614 -2.072", "H -0.817 -1.961 -4.395", "H -2.394 -0.982 -2.867", "H 0.736 0.056 -3.514", "H 0.300 2.630 -2.015", "H 1.877 2.821 1.003", "H 1.782 4.478 -0.746", "H 3.450 2.746 -0.792", "H 2.908 -0.085 -1.015", "H 1.407 -2.310 1.046", "H 3.653 -1.453 1.146", "H 1.840 -0.268 2.197", "H -2.533 -2.294 0.677", "H -1.009 -2.968 0.749", "H -1.511 -1.910 1.967", "H -0.485 -1.307 4.034", "H -0.674 0.853 1.278", "H 0.084 1.671 2.375", "H -2.123 0.702 -0.458", "H -3.146 1.750 0.069", "H -1.049 -0.149 3.162", "H -1.156 -1.277 0.418"]}, "run_times": ["search by a learned potential (OrbMol-v2) plus a model of solvation (34 atoms): 1,124 s on 32 vCPUs (AMD EPYC).", "convergence of saddles, with the descents to their ends, by B3LYP-D4 in C-PCM water, in PySCF, 4 runs (34 atoms): 633 to 1,061 s each on 16 vCPUs (AMD EPYC, Intel Xeon).", "relaxation of the lowest candidates by B3LYP-D4 in C-PCM water, in PySCF, 4 runs (34 atoms): 58 to 668 s each on 16 vCPUs (AMD EPYC, Intel Xeon).", "vibrations by B3LYP-D4 in C-PCM water, in PySCF, 5 runs (34 atoms): 753 to 1,586 s each on 32 vCPUs (AMD EPYC, Intel Xeon).", "search by a learned potential (OrbMol-v2) plus a model of solvation, 3 runs (12 to 22 atoms): 287 to 445 s each on 16 vCPUs (AMD EPYC).", "relaxation of the lowest candidates by B3LYP-D4 in C-PCM water, in PySCF, 2 runs (21 to 22 atoms): 268 to 413 s each on 8 vCPUs (AMD EPYC).", "vibrations by B3LYP-D4 in C-PCM water, in PySCF, 2 runs (21 to 22 atoms): 444 to 590 s each on 16 vCPUs (AMD EPYC).", "relaxation of the lowest candidates by B3LYP-D4 in C-PCM water, in PySCF, 3 runs (3 to 12 atoms): 17 to 133 s each on 4 vCPUs (AMD EPYC, Intel Xeon).", "vibrations by B3LYP-D4 in C-PCM water, in PySCF, 3 runs (3 to 12 atoms): 7 to 235 s each on 4 vCPUs (AMD EPYC, Intel Xeon).", "search by a learned potential (OrbMol-v2) plus a model of solvation, 2 runs (3 to 4 atoms): 10 to 14 s each on 4 vCPUs (AMD EPYC).", "def2-TZVPD single points in PySCF, in four functionals in SMD water, and in ωB97M-V also in C-PCM and a vacuum, 5 runs (34 atoms): 774 to 807 s each on 8 vCPUs (AMD EPYC).", "def2-TZVPD single points in PySCF, in four functionals in SMD water, and in ωB97M-V also in C-PCM and a vacuum, 5 runs (3 to 22 atoms): 14 to 417 s each on 4 vCPUs (AMD EPYC)."]}